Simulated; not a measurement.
{"step": "cyclo[C(C(C)(CH2))CHCHC(CH2)CHCH]* → cyclo[C(C(C)(CH))CHCHC(CH2)CHCH]* + H*", "face": "Ru(0001)", "about": "Part of a network of reactions for the thermal atomic layer deposition of Ru on itself. The slab was cut from the crystal at rev-vdW-DF2's lattice (a = 2.711, c = 4.276 Å), and is 6.4 Å thick, with its lowest 50% of atoms held. In rev-vdW-DF2's tests of this slab with Cl, CO and an adatom, a finer k-mesh than the energies' moved an energy of adsorption by up to 0.01 eV (0.5%), a wider cell (where the site was the same) by 0.01 eV (0.6%), and more held layers by 0.07 eV (3.3%), where the percentages are of those energies' mean size.", "method": "Plane-wave PAW DFT in our DFT code. rev-vdW-DF2 made the structures and vibrations, from starts that learned potentials proposed, and r²SCAN+rVV10, optB88-vdW and RPBE are single points on those structures. optB88-vdW is close kin to rev-vdW-DF2, so their agreement shows little, and RPBE has no dispersion, so it binds large fragments too weakly. A star marks what is adsorbed. Each fragment is alone in its cell on a clean face, where a film that grows is crowded and rough. Energies are electronic, with no zero-point energy unless they say so. The slab is Ru100, with its lowest 50 atoms held, in a cell of 1.59 nm² by 22.5 Å, with a dipole correction. Its k-mesh is 2×2 shifted for structures and 3×3 shifted for energies, which are extrapolated from a Gaussian smearing of 0.2 eV. Each energy had a search for lower electronic states. rev-vdW-DF2's also tested for a magnet, and the other methods have spin only where it found one. Wavenumbers are with the slab held still, so by the reduced mass the stretch of a bond to one of its atoms is too low, by up to about half where that atom is much the lighter. Reactants and products are each at their lowest found, and apart, from runs that aren't among those timed here. Atoms count as bonded within 1.22 times the sum of their covalent radii plus 0.1 Å, and hollows of different stacking aren't told apart.", "search": "The learned potential PET-MAD began 18 scans and 40 guesses with the bonds half made, and refined the lowest, which it also tried at 24 other places. Another learned potential climbed from 32 copies of the lowest tops. DFT tried 2 of the lowest paths, and a lower one may exist. Moves between sites and conformers are taken to be faster than the step. One calculator jumped between all these structures, which is the likely cause of any warning on its trajectory's energy.", "known_errors": ["Against 15 barriers of small molecules on Ru, Rh, Ir and NiAl, derived from measurements (three are those of functionals that match molecular beams, one of them RPBE), the mean absolute error was 0.41 eV (46% of the mean size) in rev-vdW-DF2, 0.50 (55%) in r²SCAN+rVV10, 0.35 (39%) in optB88-vdW and 0.16 (18%) in RPBE. On average rev-vdW-DF2 put the 7 from the gas 0.56 eV (77%) too low, the 5 splittings on the surface 0.29 eV (31%) too low and the 3 recombinations 0.28 eV (22%) too high. In rev-vdW-DF2, 29 differences between them of over 0.2 eV (0.87 on average) were 58% off, and 86% had the right sign. So rev-vdW-DF2 missed our pass mark (0.2 eV and 25%, with differences under 50% off and 85% right in sign). RPBE met it. Trends between faces are barely tested. No measured case had a halogen, a precursor or a large ligand, or was on Mo or a silicide.", "A random 162 steps were searched again on PET-MAD alone, about three times as hard and from another seed. In rev-vdW-DF2 its top was over 0.1 eV lower (about 14% of a typical barrier) in 24, and that much higher in 11. Only 10 of the lower ones were converged saddles that lead to the products, and those were at most 0.5 eV lower.", "As a test of the program alone, VASP made r²SCAN+rVV10 single points on the same structures for 1099 steps of smaller fragments without spin. Its barriers differed from our DFT code's by a mean 0.004 eV (0.6% of their mean size), and by at most 0.03."], "outcome": "The top is a saddle that was converged on DFT's forces, with a negative curvature along its mode. DFT relaxations from its two sides gave the structures before and after it. Those could stop at 0.05 eV/Å, so either may be a shelf and no true minimum.", "top_above_the_reactants_eV": {"rev-vdW-DF2": 0.72, "r²SCAN+rVV10": 0.68, "optB88-vdW": 0.85, "RPBE": 0.87, "range": "0.19 eV, 24% of their mean size (0.17 eV without RPBE)"}, "reaction_energy_eV": {"rev-vdW-DF2": 0.15, "r²SCAN+rVV10": 0.05, "optB88-vdW": 0.29, "RPBE": 0.3, "range": "0.25 eV, 127% of their mean size (0.24 eV without RPBE)", "signs": "agree"}, "rates": {"about": "By transition-state theory, at kT/h over the highest in free energy of the top and the two sides, with no tunnelling, diffusion or count of equivalent paths. Where two fragments meet, a constant is per site, and is to be multiplied by both coverages. The adsorbate's atoms vibrate harmonically on a rigid slab, with imaginary modes and those under 50 cm⁻¹ raised to that, which understates the entropy of what is loosely bound.", "°C": [200, 300, 400], "forward": {"rev-vdW-DF2_zero_point_change_to_the_top_eV": -0.18, "rev-vdW-DF2_prefactor_over_the_top_at_300_°C_per_s": "9.4e+12", "log10_rate_constant_per_s": {"rev-vdW-DF2": [7.1, 8.2, 9.0], "r²SCAN+rVV10": [7.6, 8.6, 9.3], "optB88-vdW": [5.7, 7.1, 8.0], "RPBE": [5.6, 7.0, 7.9], "range": [2.0, 1.6, 1.4], "range_without_RPBE": [1.9, 1.5, 1.3]}}, "backward": {"rev-vdW-DF2_zero_point_change_to_the_top_eV": -0.02, "rev-vdW-DF2_prefactor_over_the_top_at_300_°C_per_s": "1.3e+13", "log10_rate_constant_per_s": {"rev-vdW-DF2": [7.1, 8.2, 9.0], "r²SCAN+rVV10": [6.6, 7.8, 8.6], "optB88-vdW": [7.2, 8.3, 9.1], "RPBE": [7.2, 8.3, 9.1], "range": [0.6, 0.5, 0.5], "range_without_RPBE": [0.6, 0.5, 0.5]}}}, "in_rev-vdW-DF2": {"apart": {"cyclo[C(C(C)(CH2))CHCHC(CH2)CHCH]*": "C to 3 Ru; C to 1 Ru (×9)", "cyclo[C(C(C)(CH))CHCHC(CH2)CHCH]*": "C to 3 Ru; C to 1 Ru (×8); C to 2 Ru", "H*": "H to 3 Ru"}, "along_the_path": {"before": {"eV_against_the_top_on_the_structures_mesh": -0.71, "parting_C3–H4_Å": 1.1, "bonded": "C to 3 Ru; C to 1 Ru (×9)"}, "top": {"eV_against_the_top_on_the_structures_mesh": 0.0, "parting_C3–H4_Å": 1.66, "bonded": "C to 3 Ru (×2); C to 1 Ru (×8); H to 1 Ru"}, "after": {"eV_against_the_top_on_the_structures_mesh": -0.53, "parting_C3–H4_Å": 2.99, "bonded": "C to 3 Ru (×2); C to 1 Ru (×8); H to 3 Ru"}}, "at_the_top": {"bonds_to_the_slab_Å": {"C1–Ru(s)": [1.99, 2.03, 2.13], "C2–Ru(s)": [2.08], "C3–Ru(s)": [2.06, 2.23, 2.52], "H4–Ru(s)": [1.67], "C6–Ru(s)": [2.5], "C7–Ru(s)": [2.21], "C9–Ru(s)": [2.29], "C11–Ru(s)": [2.21], "C12–Ru(s)": [2.24], "C15–Ru(s)": [2.3], "C17–Ru(s)": [2.21]}, "own_bonds_Å": {"C1–C2": 1.48, "C2–C3": 1.48, "C2–C6": 1.47, "C6–C7": 1.45, "C7–C9": 1.43, "C9–C11": 1.46, "C11–C12": 1.43, "C11–C15": 1.46, "C6–C17": 1.46, "C15–C17": 1.43}, "bader_charge_e": -1.24, "bader_charges_e": {"C1": -0.49, "C2": -0.08, "C3": -0.29, "C6": -0.04, "C7": -0.1, "C9": -0.1, "C11": -0.07, "C12": -0.15, "C15": -0.1, "C17": -0.1}, "work_function_eV": {"clean": 5.29, "with_it": 4.53}, "d_band_centre_of_the_bonded_atoms_when_clean_eV": -1.46, "largest_move_of_a_slab_atom_Å": 0.17, "wavenumbers_cm-1": "847i 99 140 187 271 285 312 317 332 349 370 406 450 466 495 528 580 608 618 623 657 708 733 755 766 791 802 830 857 898 942 953 971 1060 1078 1120 1139 1205 1224 1243 1295 1355 1381 1390 1412 1456 1781 2878 2990 3014 3041 3068 3076 3085", "structure_Å": "C1 0.00 0.00 1.27; C2 0.13 1.29 1.97; C3 1.34 2.07 1.62; H4 2.75 1.20 1.78; H5 1.50 2.99 2.21; C6 -1.11 2.06 2.17; C7 -2.39 1.39 2.26; H8 -2.40 0.35 2.59; C9 -3.61 2.12 2.19; H10 -4.53 1.62 2.49; C11 -3.61 3.58 2.17; C12 -4.84 4.32 2.20; H13 -5.75 3.79 2.50; H14 -4.80 5.37 2.53; C15 -2.32 4.26 2.22; H16 -2.31 5.30 2.57; C17 -1.10 3.52 2.26; H18 -0.21 4.02 2.65; Ru(s) -1.46 -0.79 0.09; Ru(s) 1.37 -0.81 0.07; Ru(s) -0.06 1.66 -0.06; Ru(s) 2.69 1.57 0.15; Ru(s) 1.31 4.00 0.00; Ru(s) -2.83 1.56 0.10; Ru(s) -4.19 3.99 0.08; Ru(s) -1.40 4.03 0.13"}}, "notes": ["Whatever has over nine atoms other than H is in a wider cell than the rest. Each energy is taken against its own cell's clean slab."], "run_times": ["a search for a fragment's poses with the learned potential PET-MAD (118 atoms): 980 s on 16 vCPUs (AMD EPYC).", "a search for a step's saddles with the learned potential PET-MAD (118 atoms): 521 s on 16 vCPUs (AMD EPYC).", "rev-vdW-DF2 search for a saddle and its ends in our DFT code, with the learned potential PET-MAD choosing the steps (118 atoms): 1,647 s on 16 vCPUs (AMD EPYC).", "rev-vdW-DF2 relaxation of a slab in our DFT code (100 atoms): 82 s on 16 vCPUs (AMD EPYC).", "rev-vdW-DF2 single point on a slab in our DFT code, with a search for lower electronic states, 3 runs (100 to 118 atoms): 38 to 1,040 s each on 16 vCPUs (AMD EPYC).", "r²SCAN+rVV10 single point on a slab in our DFT code, with a search for lower electronic states, 2 runs (100 to 118 atoms): 295 to 474 s each on 16 vCPUs (AMD EPYC).", "optB88-vdW single point on a slab in our DFT code, with a search for lower electronic states, 2 runs (100 to 118 atoms): 97 to 170 s each on 16 vCPUs (AMD EPYC).", "RPBE single point on a slab in our DFT code, with a search for lower electronic states, 2 runs (100 to 118 atoms): 71 to 112 s each on 16 vCPUs (AMD EPYC).", "searches for saddles and their ends with a learned potential, and not DFT (118 atoms): 28 s on one shared H100.", "rev-vdW-DF2 force constants of an adsorbate by finite differences in our DFT code, 3 runs (118 atoms): 1,332 to 1,631 s each on 16 vCPUs (AMD EPYC)."]}